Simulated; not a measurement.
{"formula": "PbLa2Br2", "space_group": "R-3m", "property": "refractive index and optical absorption", "method": {"name": "r²SCAN+rVV10 by independent particles, moved to HSE06's gap, without excitons, local fields, phonons or spin–orbit coupling", "program": "dft", "known_error": "In our tests on 54 crystals with direct gaps over 1.2 eV, it missed the refractive index measured below the gap by 3% on average, while Abbe numbers were about a quarter too high, and absorption near the edge was often only half the measured."}, "notes": ["The onsets share the error of HSE06's gap. In our tests on ten halides of Tl or Pb, HSE06 without spin–orbit coupling missed the measured gap by 0.3 eV on average, either way.", "In our tests on five halides of Tl or Pb, HSE06's gap with the coupling was 0.4 to 1.0 eV narrower than the measured one.", "Coordinates of k are in the reciprocal axes of the conventional cell.", "The remaining notes are on the crystal's structure and ground state.", "The ground state's two gaps alone don't show whether spin–orbit coupling has inverted the bands.", "Without spin–orbit coupling, the gap in r²SCAN+rVV10 of a compound of Pb, Bi or Po can be far wider than the real one, as it is in PbTe and Bi₂Te₃.", "With spin–orbit coupling a gap in r²SCAN+rVV10 is usually too narrow, unless the bands are inverted, so it needn't be nearer the real one than the gap without."], "caution": "Some of these results are doubtful; see the notes after them.", "values": {"refractive_index_at_long_wavelengths": 3.47, "electronic_permittivity": 12.0, "refractive_index_at_589_nm": 2.79, "refractive_index_at_589_nm_by_polarisation": {"across c": 2.2, "along c": 3.71}, "birefringence_at_long_wavelengths": 0.815, "birefringence_at_589_nm": 1.503, "abbe_number": null, "onset_of_direct_absorption_at_1_per_μm_eV": 0.83, "onset_above_band_gap_eV": 0.33, "onset_of_direct_absorption_at_10_per_μm_eV": 0.89, "direct_absorption_at_589_nm_per_μm": 21, "efficiency_of_an_ideal_solar_cell_0.5_μm_thick_by_direct_absorption_percent": 11.5}, "structure": {"cell": {"a": 4.571, "c": 29.759}, "sites": [["Pb", "3a", 0, 0, 0], ["La", "6c", 0, 0, 0.3953], ["Br", "6c", 0, 0, 0.2157]], "relaxed_in": "r²SCAN+rVV10", "starting_structure": "a calculated one from the Alexandria database"}, "ground_state": {"method": "r²SCAN+rVV10", "program": "dft", "energy_above_hull_meV_per_atom": 19, "magnetic_order": "none"}, "notes_on_the_results": {"notes": ["Every transition is moved up by 0.17 eV, which makes the least direct gap 0.83 eV, as in HSE06. The band gap in HSE06 is 0.50 eV, and without phonons nothing is absorbed between the two.", "The transition across r²SCAN+rVV10's least direct gap, at the zone-boundary point k = (0, 0.5, 1), is allowed: its Kane energy 2|p|²/m is 1.19 eV, as a mean over polarisations (1.8 across c and 0.00 along c).", "Some polarisation reaches 1 per μm at 0.83 eV, and at 1.39 eV all of them do, a spread of 0.56 eV. By axis, it is first reached at 0.83 eV across c and 1.39 eV along c.", "Up to 8 eV, the mean ε₂, smoothed by 0.1 eV, has 5 peaks, of which the lowest in energy and the most prominent are 13 at 1.0 eV, 6.9 at 2.3 eV, 9.2 at 4.5 eV and 8.2 at 6.0 eV.", "Light of 589 nm lies above the direct gap, so the index there is the real part of a complex one, which we haven't tested and which can change fast with the wavelength. The mean index doesn't rise from 656 nm to 486, where it is 2.59 and 2.49, so it has no Abbe number.", "Sunlight (AM1.5G) offers 66.7 mA/cm² above the band gap of 0.50 eV, of which a film 500 nm thick on a mirror, with no reflection at its front, absorbs 52.9 by direct transitions. With only the radiative loss of a perfect absorber with that gap, a film's efficiency would be 11.5%.", "Local fields would lower the index and the absorption most for light polarised perpendicular to its layers. In our tests on four layered semiconductors, that index less the one within the layers was 0.2 to 0.6 too high, so a large birefringence may be half the real one, and a small one many times too small or of the wrong sign. If p, d or f levels of Pb form a band edge, spin–orbit coupling mixes them, which can shrink the spread between polarisations. r²SCAN+rVV10 misplaces the f levels of La, so the transitions from or to them are unreliable.", "Spin–orbit coupling, which is left out, narrows the least direct gap by 0.12 eV, and may move the onsets by as much. A solar cell's efficiency could be far from this one.", "The remaining notes are on the crystal's structure and ground state.", "Another structure of this formula, one from OQMD in space group P-3m1, lies 8 meV per atom below the crystal."]}, "run_times": {"this_property": ["HSE06 single point with band energies (5 atoms, 100 k-points, bands at 2 k-points): 29 s on 16 vCPUs (Intel Xeon).", "r²SCAN+rVV10 single point with independent-particle optics (5 atoms, 242 k-points, 121-point k-mesh for the optics, 81 bands, k·p interpolation between the k-points): 42 s on 4 vCPUs (Intel Xeon).", "r²SCAN+rVV10 single point with independent-particle optics (5 atoms, 242 k-points, 1 k-point for the optics, 34 empty bands): 34 s on 4 vCPUs (Intel Xeon).", "Together these used 13 vCPU-minutes."]}}